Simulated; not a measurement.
{"formula": "Sr2CuZn4Ge3", "space_group": "P-4m2", "property": "Bader charges", "method": {"name": "r²SCAN, with Bader's analysis of the density", "program": "our DFT code", "known_error": "In our tests on over 100 crystals, our DFT code's and VASP's mean charges of an element differed by 0.01 e in the median, and by about 0.3 e at most, in perchlorates, where our DFT code's match a calculation with all the electrons."}, "notes": ["Sites are numbered by element in the order of the structure's list, and are given only where an element's atoms differ by 0.05 e or more.", "A Bader charge is not an oxidation state: in a salt it's usually smaller, and in an alloy it also counts how the atoms share the space.", "Our own script averages the atoms' charges, and gives any maximum of the density on a bond between two like atoms of a non-metal or metalloid to those atoms.", "Electrons between the atoms, as in an electride, count as an atom's unless the density has a maximum there."], "values": {"mean_charges_e": {"Sr": 1.37, "Cu": -0.31, "Zn": 0.02, "Ge": -0.84}, "charges_of_unlike_sites_e": {"Zn1": 0.15, "Zn2": 0.15, "Zn3": -0.11, "Ge1": -0.59, "Ge2": -0.96}, "mean_basin_volumes_Å3": {"Sr": 18.6, "Cu": 17.9, "Zn": 16.8, "Ge": 24.3}}, "structure": {"cell": {"a": 4.268, "c": 10.717}, "sites": [["Sr", "2g", 0, 0.5, 0.2485], ["Cu", "1a", 0, 0, 0], ["Zn", "1c", 0.5, 0.5, 0.5], ["Zn", "1d", 0, 0, 0.5], ["Zn", "2g", 0, 0.5, 0.8735], ["Ge", "1b", 0.5, 0.5, 0], ["Ge", "2g", 0, 0.5, 0.637]], "relaxed_in": "r²SCAN", "starting_structure": "a calculated one from the Alexandria database"}, "ground_state": {"method": "r²SCAN", "program": "our DFT code", "energy_above_hull_meV_per_atom": 47, "magnetic_order": "none"}, "run_times": {"this_property": ["Our DFT code, r²SCAN single point with Bader charges (10 atoms, 432 k-points): 27 s on 4 vCPUs (AMD EPYC)."]}}